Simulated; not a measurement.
{"formula": "La2MgRh4Sb3", "space_group": "P-4m2", "property": "optical response and colour of a metal", "method": {"name": "r²SCAN", "program": "dft", "known_error": "In our tests on 21 metals, its reflectance near 633 nm missed the measured one by 4 percentage points in the median, but by 19 to 28 in copper, TiN and AuAl₂, and in an earlier test by 38 in VN."}, "notes": ["The spectrum is that of independent particles, without local fields or spin–orbit coupling. The free electrons' damping isn't calculated, but taken as 0.1 eV. The transitions between bands are smeared by 0.1 eV, and their lifetimes, which would smooth peaks and dips, are left out.", "A reflectance is a flat surface's at normal incidence, and the colour is that of its mirror reflection in daylight. They and ε are means over polarisations. The film is free-standing and has that mean ε, and the sunlight is AM1.5G. The sphere is far smaller than the wavelength, and a value for a range is a mean over photon energy. The dip is the lowest clear local minimum from 390 to 750 nm, and its place is only rough.", "r²SCAN misplaces the f levels of La, so the transitions from or to them are unreliable.", "The lowest plasmon is taken as the first energy at which ε₁ rises through zero with an ε₂ under 2, or under 5 if that zero is sharp. The strongest peak of energy loss can lie far higher. Over 8 eV ε₁ often grazes zero, so the plasmon can be many eV wide, and another zero could have counted. Its energy hasn't been tested against measurement."], "values": {"unscreened_plasma_energy_of_free_electrons_eV": 2.86, "least_unscreened_plasma_energy_over_polarisations_eV": 1.93, "polarisation_of_plasmon_and_onset": "across c", "lowest_plasmon_eV": 14.82, "interband_onset_eV": null, "reflectance_percent": {"450 nm": 47, "550 nm": 47, "633 nm": 46, "650 nm": 46}, "permittivity_at_633_nm": {"ε1": 4.3, "ε2": 15}, "dip_in_reflectance": {"wavelength_nm": 570, "reflectance_percent": 46}, "interband_ε2": {"0.5 eV": 58, "0.75 eV": 43, "1 eV": 28, "1.25 eV": 22, "1.5 eV": 15, "2 eV": 15, "3 eV": 10, "5 eV": 6.5}, "colour_CIELAB": {"L*": 74, "a*": -3, "b*": 0, "C*": 3}, "sunlight_absorbed_by_an_opaque_piece_percent": 48, "daylight_through_a_10_nm_film_percent": 28, "width_of_hyperbolic_range_eV": 0.0, "absorption_of_a_small_sphere_in_water_um2_per_um3": {"400 to 700 nm": 18, "700 to 1350 nm": 7.1}, "mean_interband_ε2_from_800_to_2500_nm": 31}, "structure": {"cell": {"a": 4.395, "c": 10.98}, "sites": [["La", "2g", 0, 0.5, 0.249], ["Mg", "1a", 0, 0, 0], ["Rh", "1c", 0.5, 0.5, 0.5], ["Rh", "1d", 0, 0, 0.5], ["Rh", "2g", 0, 0.5, 0.8662], ["Sb", "1b", 0.5, 0.5, 0], ["Sb", "2g", 0, 0.5, 0.6325]], "relaxed_in": "r²SCAN", "starting_structure": "a calculated one from the Alexandria database"}, "ground_state": {"method": "r²SCAN", "program": "dft", "energy_above_hull_meV_per_atom": 4, "magnetic_order": "none"}, "notes_on_the_results": {"notes": ["The free electrons' plasma energy is 2.86 eV (3.2 across c and 1.9 along c). The plasmon is given for light polarised across c, where the crystal conducts best. That polarisation's ε₁ first rises through zero at 1.19 eV, but with an ε₂ of 19 that is too damped to count as a plasmon. The lowest zero that is sharp, or has little loss, is the plasmon at 14.82 eV.", "For light polarised across c, the ε₂ of the transitions between bands is already over 1 at 0.3 eV, the lowest energy that is looked at, so no onset is given. A clear window, in which it stays under 1 just above the plasmon, is looked for only where the plasmon lies under 5 eV.", "At 633 nm, by axis, ε is 6.9 + 16i across c and −0.97 + 14i along c. Depending on the polarisation, it reflects 45% across c and 49% along c, a contrast of 4 points.", "The absorption of a small sphere of it in water has no strong, clear peak between 0.5 and 5 eV, but rises to 55 μm² per μm³ by 5 eV. The sphere's plasmon needs ε₁ near −3.5 and a small ε₂.", "From 4.36 eV to 5.37 eV, ε₁ is negative for one polarisation and positive for another, and that is the widest of several such stretches. But to count as hyperbolic it has to be larger in size than ε₂ in both, and no such range is 0.05 eV wide. Within that stretch it comes nearest at 4.96 eV, where ε is 1.7 + 6.2i across c and −0.84 + 7.4i along c."]}, "run_times": {"this_property": ["r²SCAN single point with independent-particle optics (10 atoms, 294 k-points, 147-point k-mesh for the optics, 179 bands, k·p interpolation between the k-points): 1.8 min on 4 vCPUs (AMD EPYC)."]}}